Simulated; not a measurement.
{"property": "XPS core-level shifts at a defect", "host": "β-Ga₂O₃", "formula": "Ga2O3", "space_group": "C2/m", "defect": "C on a site of O next to an interstitial Ga", "symbol": "C_O–Ga_i(+1)", "charge": 1, "series": ["Core-level shifts of C in β-Ga₂O₃", "Core-level shifts of the host's atoms around a guest on a site of O next to an interstitial Ga in β-Ga₂O₃"], "method": "Every value is calculated by DFT, and not measured, in the plane-wave PAW program VASP 6.6.1. The cell has 170 sites, on a lattice from r²SCAN in our DFT code, with one mean-value k-point, a cutoff of 410 eV, a finer grid for the density than usual and the PAW files C, Ga_d_GW and O. The start is the lowest state of this charge in an earlier search of many sites, shapes and spins, in r²SCAN and HSE06. Its relaxation is in the meta-GGA r²SCAN, as a closed shell. That state's bonds, charges and core levels are used to choose at most three atoms, within 5.5 Å of the defect. On that structure, r²SCAN, the screened hybrid HSE06 and the GGA PBEsol give each one's binding energy as the difference of two total energies (ΔSCF), without and with a whole core hole. Its electron leaves the cell, the valence electrons relax, and the atoms and the other core electrons are held. The hole has no spin, and there is no spin–orbit coupling. Such an energy holds a constant of the PAW file, so only its shift is given, from a reference in the same supercell. Our own code aligns each cell with the perfect one by its far atoms' core levels, and takes out the potential of a charged defect's images, as Kumagai and Oba's point charges (Phys. Rev. B 89, 195205) in the crystal's calculated static permittivity. Bader charges are from critic2, with the smooth valence density summed in the whole density's basins, so they can differ from all-electron ones. The warm-ups start from neutral atoms' density, which in a charged cell draws a harmless warning from VASP's mixer (BRMIX).", "definitions": "A positive shift is to a higher binding energy. It's that between two peaks of one sample, with one Fermi level, in the limit of few defects. A defect that moves the Fermi level also moves all the peaks together, which isn't counted. A charged defect's own potential is counted, with no screening by free carriers or by a nearby defect of the other sign. The initial-state part is from the Kohn–Sham core level in the ground state, and the screening part is the rest, which is negative where the electrons screen the hole better than at the reference. The final state is the one that an SCF with a closed shell reached, and there are no satellites, widths or intensities. Few atoms lie beside a dilute defect, so a shift doesn't show that its peak could be seen. A small v is a vacancy.", "lab_check": "This method missed its lab check, whose mark was a mean miss of 25%. On 36 shifts of a host's atom with one or two known bonds changed, r²SCAN's mean miss was 0.63 eV, or 56% of the measured shifts' mean size (59% in HSE06 and 52% in PBEsol). Of the 34 that were measured at 0.3 eV or more, it gave 33 the right sign and 1 almost no shift, but it gave the smaller shift of Si–H in silicon the wrong sign. All are lines of O, C, Si, Ge or As, so no metal's line was checked, and none was measured at a lone defect in a bulk crystal. They are of the same bond at a surface, at an interface or in a film, where its strain, screening and charge differ. Our shift was too large in 13 of the 14 where our defect was charged (mostly O–H), and too small in 15 of the 22 where it was neutral. On 6 shifts between two forms of a guest, mostly in heavily doped or implanted samples, r²SCAN's mean miss was 2.55 eV (89%), with every sign right. Most of that miss is from two shifts in SiO₂ between forms of opposite charge, which it made about 2.5 times too large.", "known_error": "In our tests in r²SCAN, a cell about twice as large moved 35 shifts at 16 charged defects by a mean 0.02 eV (1.5% of their mean size) and at most 0.08, and 12 shifts at 6 neutral ones by a mean 0.04 eV (6%) and at most 0.15, at a deep defect in silicon. A cutoff of 600 eV with harder PAW files for the light elements moved 20 shifts by a mean 0.01 eV (0.7%). Like atoms' core levels in the perfect cells differ by up to 0.04 eV, and mostly by under 0.01, so a shift of under 0.1 eV means little. Searching 61 defects again, with three times the random moves, found a lower state at 7 of their 183 stable charges (4%).", "lines": [{"line": "C 1s", "atom": "C3", "which": "the defect's own C", "neighbours_in_r²SCAN": "4 Ga at 1.82 to 1.94 Å", "Bader_charge_in_r²SCAN_e": -1.52, "against": "the line of C_i(+4) in the same crystal", "note": "With the hole in the reference the lowest empty level lies only 0.03 eV in r²SCAN above the highest filled one, at this k-point, and the far atoms feel only part of the charge that they do of a hole in the perfect crystal (50% in r²SCAN). So some charge may have fallen towards that hole, or another final state may lie close by, and this shift is less sure.", "shift_eV": {"r²SCAN": -10.12, "HSE06": -10.63}, "no_value": {"PBEsol": "Its reference gave no value. With the core hole, the far atoms feel about half of the usual charge or less, by a rough test of ours. So unless a filled defect level is only polarised, the valence band may have given the defect much of an electron, leaving a hole spread over the cell, whose energy this cell can't give."}, "agreement_between_methods": "The two methods agree on the sign. They span 0.51 eV, or 5% of their mean size.", "parts_in_r²SCAN_eV": {"initial_state": -8.96, "screening": -1.16}, "alignment_and_images_included_in_r²SCAN_eV": -0.84, "reference_sites_in_r²SCAN": [{"neighbours": "3 O at 1.29 to 1.30 Å", "Bader_charge_e": 2.3}]}, {"line": "Ga 2p", "atom": "Ga2", "which": "part of the defect itself, on no site of Ga's own or sharing one", "neighbours_in_r²SCAN": "1 C at 1.82 Å, 3 O at 1.87 to 1.94 Å and 1 Ga at 2.52 Å", "Bader_charge_in_r²SCAN_e": 1.54, "against": "the mean line of Ga's sites in the perfect crystal", "shift_eV": {"r²SCAN": 0.05, "HSE06": 0.03, "PBEsol": 0.11}, "agreement_between_methods": "The three methods don't settle the sign, as at least one is within 0.1 eV of zero. They span 0.08 eV.", "parts_in_r²SCAN_eV": {"initial_state": 0.58, "screening": -0.53}, "alignment_and_images_included_in_r²SCAN_eV": 0.37, "reference_sites_in_r²SCAN": [{"share": 0.5, "neighbours": "4 O at 1.84 to 1.87 Å", "Bader_charge_e": 1.91, "shift_from_the_mean_eV": 0.04}, {"share": 0.5, "neighbours": "6 O at 1.94 to 2.08 Å", "Bader_charge_e": 2.0, "shift_from_the_mean_eV": -0.04}]}, {"line": "O 1s", "atom": "O11", "which": "the O whose bonds the defect changes most, or one of several such, which is on or near a site of its own, 2.0 Å from the nearest part of the defect", "neighbours_in_r²SCAN": "4 Ga at 1.90 to 2.05 Å", "Bader_charge_in_r²SCAN_e": -1.31, "against": "the line of O on the same kind of site in the perfect crystal", "shift_eV": {"r²SCAN": 0.84, "HSE06": 0.86, "PBEsol": 0.81}, "shift_from_the_mean_line_of_all_its_sites_eV": {"r²SCAN": 0.62, "HSE06": 0.63, "PBEsol": 0.59}, "agreement_between_methods": "The three methods agree on the sign. They span 0.05 eV, or 6% of their mean size.", "parts_in_r²SCAN_eV": {"initial_state": 1.03, "screening": -0.19}, "alignment_and_images_included_in_r²SCAN_eV": 0.36, "reference_sites_in_r²SCAN": [{"share": 0.33, "neighbours": "4 Ga at 1.87 to 2.08 Å", "Bader_charge_e": -1.31, "shift_from_the_mean_eV": 0.1}, {"share": 0.33, "neighbours": "3 Ga at 1.84 to 1.94 Å", "Bader_charge_e": -1.3, "shift_from_the_mean_eV": 0.12}, {"is_this_atom's": true, "share": 0.33, "neighbours": "3 Ga at 1.84 to 1.94 Å", "Bader_charge_e": -1.3, "shift_from_the_mean_eV": -0.22}]}], "structure_in_r²SCAN": {"shape": "One Ga lies between the sites, with 3 O at 1.84 to 2.00 Å and 1 C at 1.87 Å. One Ga lies between the sites, with 1 C at 1.82 Å, 3 O at 1.87 to 1.94 Å and 1 Ga at 2.52 Å. One C lies on a 3-fold site of O, with 4 Ga at 1.82 to 1.94 Å. A 4-fold site of Ga is empty, 1.09 Å from the Ga, 1.75 Å from the Ga and 1.81 Å from the C. The empty site of Ga is of kind 1 of 2, which has 4 O at 1.84 to 1.87 Å in the perfect crystal. The site of O that holds C is of kind 3 of 3, which has 3 Ga at 1.84 to 1.94 Å in the perfect crystal.", "largest_force_eV_per_Å": 0.03, "triplet_above_the_closed_shell_at_this_structure_and_k_point_eV": 2.95, "nearest_and_most_shifted_atoms": {"columns": "atom, x, y and z (Å from the defect's middle), Bader charge (e), and initial-state shift (eV; C 1s, Ga 2p and O 1s) from its own site in the perfect crystal, or for one of the defect's own atoms from its reference", "rows": ["Ga1 -1.245 -0.001 -0.224 +1.63 +0.21", "Ga2 1.412 0.004 -0.170 +1.54 +0.58", "C3 0.092 -0.002 1.088 -1.52 -8.96", "O4 -1.344 1.595 -1.142 -1.30 +0.11", "O5 -1.349 -1.603 -1.134 -1.29 +0.10", "O6 1.321 0.002 -2.040 -1.30 +0.32", "O7 2.695 1.450 -0.136 -1.31 +0.98", "O8 2.703 -1.439 -0.142 -1.31 +0.99", "Ga9 -0.141 -1.541 2.250 +1.84 -0.12", "Ga10 -0.139 1.537 2.254 +1.85 -0.13", "O11 -3.245 -0.004 -0.128 -1.31 +1.03", "Ga12 3.365 0.002 -1.763 +1.94 +1.13", "O13 -0.297 -0.003 3.744 -1.31 -0.22", "Ga14 -3.100 -0.007 1.762 +1.90 +0.51", "O15 -2.130 1.542 1.954 -1.30 +0.11", "Ga16 -3.231 1.609 -1.399 +1.99 +0.33", "O17 3.241 1.597 -2.776 -1.30 +0.60", "O18 3.248 -1.593 -2.782 -1.30 +0.60", "O19 5.010 0.003 -0.961 -1.29 +0.57"]}, "references": {"C_i(+4)": "One C lies between the sites, with 3 O at 1.29 to 1.30 Å. Of the host's other atoms, these have drawn apart: Ga–O from 1.94 to 2.81 Å and Ga–O from 1.94 to 2.80 Å."}, "primitive_cell_Å": ["0.0000 3.0398 0.0000", "-1.3888 0.0000 5.6410", "6.1283 -1.5199 0.0022"], "supercell_matrix": [[-2, -2, -1], [-4, 1, 0], [1, -1, -2]], "nearest_image_Å": 12.6}, "run_times": ["r²SCAN relaxation in VASP, with core levels and a triplet's single point, 2 runs (171 atoms): 2,145 to 2,735 s each on 16 vCPUs (AMD EPYC).", "r²SCAN relaxation of the perfect cell in VASP, with core levels (170 atoms): 1,010 s on 16 vCPUs (AMD EPYC).", "r²SCAN single point in VASP, and its Bader charges in critic2, 3 runs (170 to 171 atoms): 584 to 634 s each on 16 vCPUs (AMD EPYC).", "r²SCAN single points without a core hole and with each, in VASP, from a semilocal warm-up, 4 runs (170 to 171 atoms): 1,488 to 2,211 s each on 16 vCPUs (AMD EPYC, Intel Xeon).", "HSE06 single point without a core hole, in VASP, from a semilocal warm-up, 3 runs (170 to 171 atoms): 1,818 to 2,408 s each on 16 vCPUs (AMD EPYC, Intel Xeon).", "HSE06 single point with a core hole, in VASP, from a semilocal warm-up, 9 runs (170 to 171 atoms): 2,048 to 4,410 s each on 16 vCPUs (AMD EPYC, Intel Xeon).", "PBEsol single points without a core hole and with each, in VASP, from a semilocal warm-up, 4 runs (170 to 171 atoms): 679 to 882 s each on 16 vCPUs (AMD EPYC, Intel Xeon).", "PBEsol single point without a core hole, in VASP, from a semilocal warm-up (170 atoms): 371 s on 16 vCPUs (AMD EPYC)."]}